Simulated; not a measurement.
{"formula": "RuOF", "space_group": "P4_2/m", "property": "a calculation that gave no result", "of": {"calculation": "magnetocrystalline anisotropy", "settings": {"functional": "r2SCAN", "self-consistent": false}}, "method": {"name": "magnetocrystalline anisotropy, for the crystal as relaxed in r²SCAN", "program": "dft"}, "notes": ["The remaining notes are on the crystal's structure and ground state.", "r²SCAN can choose the wrong magnetic order, or give one to a crystal that really has none."], "caution": "The crystal's structure or ground state is in some doubt; see the notes after the results.", "structure": {"cell": {"a": 6.662, "c": 3.118}, "sites": [["Ru", "4j", 0.2281, 0.2352, 0], ["O", "4j", 0.244, 0.9524, 0], ["F", "4j", 0.247, 0.5524, 0]], "relaxed_in": "r²SCAN", "starting_structure": "a calculated one from the Alexandria database"}, "ground_state": {"method": "r²SCAN", "program": "dft", "energy_above_hull_meV_per_atom": 72, "magnetic_order": "antiferromagnetic"}, "notes_on_the_results": {"notes": ["The anisotropy is not settled, since the spins' response to spin–orbit coupling could not be solved in second variation. Self-consistent runs, which don't need that response, weren't made.", "The remaining notes are on the crystal's structure and ground state.", "Without a U, the gap in r²SCAN of a compound with moments on an open d shell can be several times too narrow.", "The ground state leaves out spin–orbit coupling, which is strong on Ru, and can change or remove the moments, and with them the order and any gap."]}, "run_times": {"this_calculation": ["r²SCAN single point with force-theorem magnetic anisotropy, stopped by an error (24 atoms, 81 k-points, spin-polarised): 32 s on 16 vCPUs (AMD EPYC).", "r²SCAN single point (24 atoms, 81 k-points, spin-polarised): 14 s on 16 vCPUs (AMD EPYC).", "pymatgen, Ewald sums of magnetic dipoles: 1 s on 4 vCPUs (AMD EPYC).", "Together these used 12 vCPU-minutes."]}}